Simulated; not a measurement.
{"formula": "La2ZnAs4", "space_group": "I-4m2", "property": "orbital make-up of the electronic states", "method": {"name": "r²SCAN, with Löwdin's projections of the states", "program": "our DFT code", "known_error": "In our tests on 61 crystals, our DFT code and VASP agreed within 0.05 eV on a centre and 1 point on a share nine times in ten, but another choice of orbitals often changes a share by 10 to 60% of itself, and typically moves a centre by 0.1 eV, or by 0.3 for an early metal's d and 0.7 for a metal's p."}, "notes": ["Our DFT code projects the states on free atoms' orbitals, made orthogonal by Löwdin's method, and our own script averages over energy, so counts and shares are approximate.", "A shell's centre is the mean energy of the middle 80% of its filled states, over all its element's atoms, and its marks are the means around their 10% and 90% points. Its count includes its share of the bonds, so a formally empty shell has one too.", "In our tests against measurement (in arXiv:1505.05245 and arXiv:2007.11150), r²SCAN put the d states of Zn and Cd 1.6 to 3.2 eV too high.", "Energies are from the Fermi level, and states are counted down to −12 eV, or −17 for La 5d, Zn 3d, As 4s and As 4p. A shell may have gaps between its marks, so its centre is a mean and needn't be a level. Weight in a distant band can pull a mark far out, and the centre too.", "Densities of states are of both spins, and are converged to about 5%, except beside narrow peaks and in dips. Those at the Fermi level are averaged over about 0.1 eV, so beside a steep edge they take in its tail.", "The rest of the states lies in shells that aren't named, such as most elements' outer s, or in no orbital, as between the atoms. Most metals' empty p shells aren't projected on, so their neighbours' counts and shares take in part of that weight.", "The d shell of La is wide enough to take in part of the neighbours' states, so its weight in the filled states and at the Fermi level can be too high.", "The f shell of La is empty in the free atom, so its count is mixed in from other states, and its weight in the filled states and at the Fermi level depends much on the projection."], "values": {"filled_shells": {"La 5d": {"electrons_per_atom": 2.1, "centre_eV": null, "lower_mark_eV": null, "upper_mark_eV": -0.7}, "La 4f": {"electrons_per_atom": 0.2, "centre_eV": -1.31, "lower_mark_eV": -5.3, "upper_mark_eV": -0.3}, "Zn 3d": {"electrons_per_atom": 9.9, "centre_eV": -6.99, "lower_mark_eV": -7.1, "upper_mark_eV": -6.8}, "As 4s": {"electrons_per_atom": 1.7, "centre_eV": -10.17, "lower_mark_eV": -11.9, "upper_mark_eV": -6.7}, "As 4p": {"electrons_per_atom": 3.7, "centre_eV": -2.14, "lower_mark_eV": -5.7, "upper_mark_eV": -0.6}}, "states_at_the_fermi_level_per_eV_per_atom": 0.3, "mean_states_per_eV_per_atom_in_ranges_from_the_fermi_level": {"−1.5 to 0 eV": 0.79, "−0.3 to 0 eV": 0.39, "0 to 0.3 eV": 0.18, "0 to 1.5 eV": 0.15}, "shares_at_the_fermi_level_percent": {"As 4p": 72, "La 5d": 15, "La 4f": 6, "As 4s": 3, "Zn 3d": 1, "the rest": 3}, "states_at_the_fermi_level_per_eV_per_atom_of_its_element": {"La 5d": 0.16, "La 4f": 0.066, "Zn 3d": 0.022, "As 4s": 0.016, "As 4p": 0.39}}, "structure": {"cell": {"a": 4.02, "c": 20.723}, "sites": [["La", "4e", 0, 0, 0.1202], ["Zn", "2c", 0, 0.5, 0.25], ["As", "4e", 0, 0, 0.3221], ["As", "4f", 0, 0.5, 0.0004]], "relaxed_in": "r²SCAN", "starting_structure": "a calculated one from the Materials Project"}, "ground_state": {"method": "r²SCAN", "program": "our DFT code", "energy_above_hull_meV_per_atom": 66, "magnetic_order": "none"}, "notes_on_the_results": {"notes": ["Part of La 5d lies far down, among the s bands, which pull its lower mark down to −9.9 eV, and can pull its centre too, which comes out at −2.79 eV, so neither is given as a value.", "Within 1.5 eV of the Fermi level the density of states, per eV and atom and averaged over about 0.1 eV, is highest (1.15) at −1.20 eV. It stays above half of that from −2.03 to −0.53 eV, which reaches beyond those 1.5 eV. Within 1.5 eV of the Fermi level it is lowest (0.10) at +0.60 eV."]}, "run_times": {"this_property": ["Our DFT code, r²SCAN single point with density of states (7 atoms, 9×9×9 k-mesh, 17×17×17 k-mesh for the density of states): 31 s on 16 vCPUs (AMD EPYC)."]}}